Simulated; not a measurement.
{"formula": "KGdBeSe3", "space_group": "Cmcm", "property": "magnetic ground state among collinear orders", "method": {"name": "r²SCAN+rVV10", "program": "dft", "known_error": "On compounds whose moments are Gd's in our tests, it told rightly whether a magnet has a net moment or is an antiferromagnet in 74 of 88, and gave a net moment to 14 of the 68 antiferromagnets. Its competing phases and elements may have used any of our builds. Put on one zero, their energies agreed within 0.13 meV per atom in nine of ten, but about one magnetic run in fifty ended in another state."}, "notes": ["The moments are spins alone, and a site's is that within a sphere whose radius is about 0.4 of its atom's shortest bond.", "The gap in r²SCAN+rVV10 is typically 20 to 30% too narrow, by our tests."], "caution": "Some of these results are doubtful; see the notes after them.", "values": {"magnetic_order": "antiferromagnetic", "kind_of_order_is_decided_in_this_method": true, "net_moment_μB_per_formula_unit": 0.0, "site_moments_μB": {"Gd": [6.97, -6.97]}, "list_of_orders": [{"order": "the ground state's order (spins opposed in all of the Gd–Gd pairs at 4.03 Å, all at 5.45 Å and half at 7.42 Å)", "energy_meV_per_magnetic_atom": -2.9}, {"order": "spins opposed in all of the Gd–Gd pairs at 4.03 Å, half at 5.45 Å and half at 7.42 Å", "energy_meV_per_magnetic_atom": -1.8}, {"order": "spins opposed in none of the Gd–Gd pairs at 4.03 Å, all at 5.45 Å and none at 7.42 Å", "energy_meV_per_magnetic_atom": -1.8}, {"order": "spins opposed in none of the Gd–Gd pairs at 4.03 Å, all at 5.45 Å and all at 7.42 Å", "energy_meV_per_magnetic_atom": -1.7}, {"order": "parallel spins", "energy_meV_per_magnetic_atom": 0}]}, "structure": {"cell": {"a": 4.033, "b": 14.273, "c": 10.896}, "sites": [["K", "4c", 0, 0.2587, 0.25], ["Gd", "4a", 0, 0, 0], ["Be", "4c", 0, 0.542, 0.25], ["Se", "4c", 0, 0.9426, 0.25], ["Se", "8f", 0, 0.3723, 0.5799]], "relaxed_in": "r²SCAN+rVV10", "starting_structure": "a calculated one from the Open Quantum Materials Database"}, "ground_state": {"method": "r²SCAN+rVV10", "program": "dft", "energy_above_hull_meV_per_atom": 62}, "notes_on_the_results": {"notes": ["By their coarse meshes of k-points, the list's energies can be several meV off.", "Spins are opposed in all of the Gd–Gd pairs at 4.03 Å and in all at 5.45 Å. The spins form alternating (112) layers, 3.2 Å apart. The pairs that Se bridges at over 140° are Gd–Se–Gd at 5.45 Å (147°), all opposed.", "This is the lowest state found from nine collinear starts. The list's distances and energies, per Gd, are from rougher runs with fewer k-points, on the structure relaxed from parallel spins. With the full k-points, and relaxed only where that promised a gain, this state lies 2.4 meV per Gd below parallel spins. Relaxing this order promised next to no gain, so its structure is the one to which the parallel start relaxed. The list leaves out further states, from −1.0 up."]}}